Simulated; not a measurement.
{"formula": "Sr2AlO3F", "space_group": "P4/nmm", "property": "dielectric response", "method": {"name": "r²SCAN perturbation theory, at 0 K", "program": "dft", "known_error": "In our tests against measurements, in r²SCAN, electronic permittivities of main-group and closed-shell compounds were typically 4% too high (65 crystals), and static ones under 20 were 4% off (85, mostly measured at room temperature)."}, "notes": ["The indices and the reflectance, at normal incidence, hold well below the gap and above the vibrations, and the polarisability is by Clausius and Mossotti's relation. A single permittivity is a mean over directions, and the single index and the reflectance follow from the mean electronic permittivity. The principal indices are listed lowest first, and the birefringence is their spread.", "Tensors have x along a and y in the plane of a and b, and a Born tensor is that of the atom at its site's listed position, with a row for each direction of the field. An element's sites are numbered in the structure's order.", "The listed frequencies are harmonic, at Γ and transverse, with each degenerate set given once. Stability away from Γ wasn't calculated.", "The remaining notes are on the crystal's structure and ground state.", "The gap in r²SCAN is typically 20 to 30% too narrow, by our tests."], "structure": {"origin_choice": 2, "cell": {"a": 3.725, "c": 13.21}, "sites": [["Sr", "2c", 0.25, 0.25, 0.1018], ["Sr", "2c", 0.25, 0.25, 0.3765], ["Al", "2c", 0.25, 0.25, 0.7743], ["O", "2c", 0.25, 0.25, 0.9117], ["O", "4f", 0.75, 0.25, 0.2513], ["F", "2c", 0.25, 0.25, 0.5686]], "relaxed_in": "r²SCAN", "starting_structure": "a calculated one, made by putting other elements into a structure from the Materials Project or the Crystallography Open Database and relaxing it with the learned potential PET-OMat"}, "values": {"static_permittivity": 11.6, "electronic_permittivity": 3.09, "ionic_permittivity": 8.51, "refractive_index": 1.76, "principal_refractive_indices": [1.749, 1.761, 1.761], "birefringence": 0.013, "reflectance_below_the_gap": 0.075, "electronic_polarisability_Å3_per_formula_unit": 8.98, "static_permittivity_tensor": [[12.3, 0, 0], [0, 12.3, 0], [0, 0, 10.2]], "electronic_permittivity_tensor": [[3.1, 0, 0], [0, 3.1, 0], [0, 0, 3.06]], "born_charges_e": [{"site": "Sr1", "mean": 2.38, "tensor": [[2.4, 0, 0], [0, 2.4, 0], [0, 0, 2.33]]}, {"site": "Sr2", "mean": 2.46, "tensor": [[2.31, 0, 0], [0, 2.31, 0], [0, 0, 2.77]]}, {"site": "Al", "mean": 2.77, "tensor": [[3.06, 0, 0], [0, 3.06, 0], [0, 0, 2.2]]}, {"site": "O1", "mean": -2.11, "tensor": [[-2.06, 0, 0], [0, -2.06, 0], [0, 0, -2.19]]}, {"site": "O2", "mean": -2.07, "tensor": [[-2.05, 0, 0], [0, -2.46, 0], [0, 0, -1.7]]}, {"site": "F", "mean": -1.37, "tensor": [[-1.2, 0, 0], [0, -1.2, 0], [0, 0, -1.71]]}], "infrared_active_frequencies_cm-1": [114, 148, 149, 228, 242, 301, 314, 428, 550, 627, 671], "permittivity_that_each_adds": [0.34, 0.73, 1.82, 2.09, 1.22, 0.17, 0.13, 1.59, 0.11, 0.16, 0.15], "other_optical_frequencies_cm-1": [66, 131, 140, 181, 212, 232, 250, 294, 304, 305, 326, 428, 563, 627, 715], "highest_polar_longitudinal_frequency_cm-1": 743}, "ground_state": {"method": "r²SCAN", "program": "dft", "energy_above_hull_meV_per_atom": 17, "magnetic_order": "none"}, "notes_on_the_results": {"notes": ["Of the 8.51 that the ions add to the mean permittivity, 2.09 comes from the vibration at 228 cm⁻¹ (kinetic energy 52% O, 27% Sr and 20% Al), 1.82 from that at 149 cm⁻¹ (83% F and 17% Sr) and 1.59 from that at 428 cm⁻¹ (52% Al and 48% O). The lowest vibration that adds 0.1 or more is at 114 cm⁻¹ (89% Sr), and adds 0.34. The polar vibrations' mean frequency, weighted by what each adds and taken over inverse squares, is 199 cm⁻¹.", "The lowest optical vibration's kinetic energy is 70% Sr, 17% O and 10% Al, and the highest one's 59% O and 40% Al.", "The structure's symmetry forbids piezoelectricity."]}, "run_times": {"this_property": ["r²SCAN DFPT Γ-point phonons, permittivity and Born charges with their ground state (14 atoms, 50 k-points, further k-points of its own for the field's response): 26 s on 16 vCPUs (Intel Xeon)."]}}